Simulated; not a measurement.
{"formula": "BiSiTe3", "space_group": "R-3", "property": "point defect", "of": {"defect": "Te vacancy"}, "method": {"name": "HSE06 supercell at one k-point, with the atoms held where r²SCAN+rVV10 left them after a search in PBEsol, and corrected for its size", "program": "VASP 6.6.1, with our DFT code for the band gap and the permittivities, and pydefect 0.10.1 for the correction", "known_error": "Seven anion vacancies' levels were 0.5 eV from measured ones on average."}, "notes": ["Charges from +2 to −4 were calculated, in a supercell of 50 atoms whose images lie 11.1 Å apart. There, at one mean-value k-point, away from Γ, VASP relaxed 14 defect structures with PBEsol, and then, with r²SCAN+rVV10, the best at each charge that the defect held. A relaxation stops, often at its first step in the second functional, once it is predicted to gain under 4 meV more in the first or 8 meV in the second, and that gain is counted. One that runs out of steps may have up to 50 meV left. The size correction (after Kumagai and Oba) uses a static permittivity of 10 to 33 by axis.", "The remaining notes are on the crystal's structure and ground state.", "The ground state's two gaps alone don't show whether spin–orbit coupling has inverted the bands.", "Without spin–orbit coupling, the gap in r²SCAN+rVV10 of a compound of Pb, Bi or Po can be far wider than the real one, as it is in PbTe and Bi₂Te₃.", "With spin–orbit coupling a gap in r²SCAN+rVV10 is usually too narrow, unless the bands are inverted, so it needn't be nearer the real one than the gap without."], "caution": "Some of these results are doubtful; see the notes after them.", "structure": {"cell": {"a": 7.302, "c": 21.84}, "sites": [["Bi", "6c", 0, 0, 0.1671], ["Si", "6c", 0, 0, 0.4471], ["Te", "18f", 0.002, 0.3272, 0.591]], "relaxed_in": "r²SCAN+rVV10", "starting_structure": "a calculated one from the Open Quantum Materials Database"}, "values": {"host_band_gap_eV": 1.24, "stable_charges": null, "transition_levels": [{"charges": "+2/0", "above_valence_band_eV": null, "below_conduction_band_eV": null}, {"charges": "0/-2", "above_valence_band_eV": null, "below_conduction_band_eV": null}]}, "ground_state": {"method": "r²SCAN+rVV10", "program": "our DFT code", "energy_above_hull_meV_per_atom": 0, "magnetic_order": "none"}, "notes_on_the_results": {"notes": ["VASP then ran HSE06 on five of the defect's structures and on the perfect cell, with the atoms held. Those are the states that were stable in r²SCAN or might become so, and the hybrid hasn't tested any other charge. The valence-band top is the perfect cell's highest level, moved by r²SCAN's step from its k-point to the true top, and the gap of 1.2 eV is HSE06's by our DFT code. These values leave out spin–orbit coupling, which narrows the ground state's gap by 0.73 eV.", "As the Fermi level rises through the gap, the defect's charge seems to go from +2 to 0, then −2. (+2/0) isn't settled, and came out 0.23 eV above the valence-band top and 1.01 eV below the conduction-band bottom. It takes more than one electron at once (negative U), and there the charge +1 lies 0.16 eV higher. (0/−2) isn't settled: at a charge of −1, its hole might trap itself in so polar a crystal, and no distortion that would trap it was calculated. Whatever that state's energy, the charges 0 and −2 cross 0.78 eV above the valence-band top and 0.46 eV below the conduction-band bottom. The charge of 0 may not be stable at all, since the state at a charge of −1 may lie lower.", "Counting from the valence-band top, the study from r²SCAN+rVV10's energies, in the same gap, has (+2/0) at 0.08 eV; (0/−2) unsettled at 0.73 eV.", "At a charge of 0, its nearest Si (at first 2.52 Å away) moves about 0.5 Å inwards. At a charge of −2, its nearest Si (at first 2.52 Å away) moves about 0.4 Å inwards, and two Bi have formed a bond of 3.27 Å. At a charge of +2, its nearest Si (at first 2.52 Å away) moves about 0.95 Å outwards, and one Si and one Te have formed a bond of 2.70 Å.", "That near the valence-band top, and at so high a charge, (+2/0) may not lie in the gap at all, given the error of the correction for the cell's size."]}, "run_times": {"this_property": ["Our DFT code, r²SCAN single point, 2 runs (10 atoms): 7 s (32 k-points) and 12 s (5×5×5 k-mesh) on 4 vCPUs (AMD EPYC).", "Our DFT code, r²SCAN single point with band energies, 3 runs (10 atoms): from 7 s (32 k-points, bands at 4 k-points) to 21 s (32 k-points, bands at 51 k-points) on 4 vCPUs (AMD EPYC), summing to 38 s.", "Our DFT code, HSE06 single point with band energies (10 atoms, 4×4×4 k-mesh, bands at 2 k-points): 1.7 min on 16 vCPUs (AMD EPYC).", "Our DFT code, r²SCAN DFPT Γ-point phonons, permittivity and Born charges with their ground state (10 atoms, 81 k-points, further k-points of its own for the field's response): 97 s on 16 vCPUs (AMD EPYC).", "pydefect, finite-size charge corrections, 23 runs: 2 to 3 s each on 4 vCPUs, summing to 50 s.", "Its runs, timed or not, include those on the perfect crystal, and the semilocal search for the defect's structures."]}}